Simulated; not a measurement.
{"property": "adsorption energy", "adsorbate": "Hf(NEt2)4", "adsorbate_name": "tetrakis(diethylamido)hafnium", "adsorbate_formula": "C16H40HfN4", "surface": "bare Cu₂O(111)", "series": ["Adsorption of compounds of Hf on bare Cu₂O(111), changing the ligands"], "definition": "The energy of the slab with one adsorbate, less those of the relaxed clean slab and the free adsorbate, so that a negative one means binding. It has no zero-point, thermal or spin–orbit term.", "method": "Plane-wave PAW DFT, with a dipole correction and Gaussian smearing of 0.01 eV, extrapolated to none. r²SCAN+rVV10 relaxed the slabs at a cutoff of 570 eV with the Γ point. rev-vdW-DF2, RPBE-D3, HSE06-D3 and ωB97M-V are self-consistent single points on those structures, at 510 eV (570 for ωB97M-V). D3 is the dftd3 library's, with zero damping for RPBE and Becke–Johnson damping for HSE06. The free adsorbate is in a box, at Γ, relaxed from a conformer that the learned potential OrbMol chose. The DFT code's cutoffs are the middle of a smooth edge, and its single points have its search for lower electronic states. The slab's runs have no spin, and that with the adsorbate was tested for a magnetic state.", "slab": "The slab was cut from the bulk crystal, with 4 trilayers, of which the lowest 2 are held. Its back is bare and relaxed. Its cell has 32 O and 64 Cu, and one adsorbate on one side, which is 0.81 per nm².", "search": "The learned potential PET-MAD with D3 and another learned potential proposed poses from 240 starts and 48 further moves. DFT took a few steps in 10 trials, and went on to relax 2. The search was for the whole molecule, and didn't look for its reactions, whose products may lie much lower. Starts were put in contact, so a barrier may lie between the gas and a structure here.", "known_errors": "Against 25 measured energies of small molecules on bare MgO, TiO₂ and ZnO, r²SCAN+rVV10 passed our check. It missed them by 0.12 eV on average (20% of their mean), always binding too strongly, and changes between like cases by 0.08 eV (23%). The other methods' errors in the energies were 9% in rev-vdW-DF2, 17% in RPBE-D3, 24% in HSE06-D3 and 19% in ωB97M-V. None of those adsorbates had Hf, so this case counts as unchecked. In 76 adsorptions of molecules on silicon and, less often, its oxide and nitride, mostly weak ones, the mean differences from our values corrected to CCSD(T) were 8% (0.05 eV) for r²SCAN+rVV10, 10% for rev-vdW-DF2, 12% for ωB97M-V, 15% for RPBE-D3 and 17% for HSE06-D3. In 70 random cases, two searches that were at least as thorough as this one differed by over 0.05 eV in five (by up to 1.2 eV, or about 50%), and in a sixth only one of them found a minimum with the molecule whole. So a lower structure is missed in a few per cent or more. In 25 cases, 1.3 to 2 times the area moved the energy by 0.02 eV on average (1%), and 0.19 at most. In 27 cases on nine crystalline faces, a slab half as thick again moved it by 0.01 eV on average (1%) and 0.08 at most, but on rutile TiO₂(110) the thickness moved it by up to 0.3 eV (12%).", "notes": ["This is the stoichiometric face, whose singly bonded Cu have sunk sideways, 1.6 Å from their sites, and move easily. A face without them may be more stable, and wasn't tried.", "Relaxed again without the adsorbate, the slab ended 0.11 eV below its first form in r²SCAN+rVV10, and the energies count from that lower one. The search was then made again on the lowered slab, and its counts are of that second one."], "adsorption_energy_eV": {"r²SCAN+rVV10": -3.28, "rev-vdW-DF2": -2.58, "RPBE-D3": -3.55, "HSE06-D3": -3.67, "ωB97M-V": -3.55}, "agreement": "The 5 functionals agree on the sign. They span 1.09 eV, or 33% of r²SCAN+rVV10's value.", "log10_of_the_desorption_rate_per_s": {"about": "Only an estimate, which takes the binding energy for the barrier. Its prefactor of 1e16 per second is assumed, and could be off by two or three powers of ten. Each 0.1 eV of error in the energy is about another, and r²SCAN+rVV10 mostly binds too strongly, so the true rate is probably higher, and may lie outside the range. A reaction may come first.", "150 °C": {"r²SCAN+rVV10": -23, "range_over_the_functionals": [-28, -15]}, "300 °C": {"r²SCAN+rVV10": -13, "range_over_the_functionals": [-16, -7]}}, "in_r²SCAN+rVV10": {"geometry": {"about": "A bond here is a distance within 0.4 Å of the sum of two covalent radii, or 0.3 Å with H.", "binding": "Its Hf is bonded to 1 O of the surface; 1 of its N is bonded to 1 Cu of the surface; 1 of its H is bonded to 1 Cu of the surface.", "bonds_to_the_surface": {"adsorbate Hf (which had bonds to 4 N) to surface O (which had bonds to 3 Cu)": {"ang": [2.21], "bond_index_ICOBI": [0.46]}, "adsorbate N (which had bonds to 2 C and 1 Hf) to surface Cu (which had bonds to 1 O)": {"ang": [1.96], "bond_index_ICOBI": [0.4]}, "adsorbate H (which had bonds to 1 C) to surface Cu (which had bonds to 1 O)": {"ang": [1.68], "bond_index_ICOBI": [0.13]}}, "height_of_its_lowest_C_over_the_outermost_O_ang": 1.58, "its_most_changed_bonds_free_and_adsorbed_ang": {"Hf–N": [[2.051, 2.298], [2.036, 2.113], [2.04, 2.105], [2.041, 2.052]], "C–H": [[1.104, 1.185], [1.1, 1.138], [1.107, 1.095], [1.097, 1.087]], "C–N": [[1.454, 1.49], [1.456, 1.492], [1.447, 1.415], [1.456, 1.469]]}, "angles_free_and_adsorbed_deg": {"at its bonded N": [[112.4, 123.8, 123.8], [105.7, 108.1, 108.5]]}, "largest_move_in_the_slab_but_for_H_ang": {"Cu": 0.91}, "shortest_distance_to_its_periodic_images_ang": 2.52}, "parts_of_the_energy_eV": {"straining_the_slab": 0.87, "straining_the_adsorbate": 1.87, "between_its_periodic_images_without_the_slab": -0.13, "joining_the_two_in_those_shapes": -5.89}, "rVV10's_term_within_the_whole_eV": -1.47, "bader_charges_e": {"net_on_the_adsorbate's_atoms": 0.18, "at_its_closest_bonds_before_and_after": {"adsorbate Hf (which had bonds to 4 N)": [2.4, 2.5], "surface O (which had bonds to 3 Cu)": [-1.07, -1.2], "adsorbate N (which had bonds to 2 C and 1 Hf)": [-1.27, -1.17], "adsorbate H (which had bonds to 1 C)": [-0.03, -0.1]}}, "dipole_of_the_free_adsorbate_debye": 0.57, "shift_of_the_vacuum_level_on_adsorption_eV": -0.97, "other_relaxed_structures": [{"binding": "Its Hf is bonded to 1 O of the surface; 1 of its N is bonded to 1 Cu of the surface; 2 of its H are each bonded to 1 Cu of the surface.", "closest_bonds": ["adsorbate Hf (which had bonds to 4 N) to surface O (which had bonds to 3 Cu), 2.21 Å", "adsorbate N (which had bonds to 2 C and 1 Hf) to surface Cu (which had bonds to 1 O), 1.95 Å"], "energy_from_the_same_zero_eV": -3.22}, {"binding": "Its Hf is bonded to 1 O of the surface; 1 of its N is bonded to 1 Cu of the surface; 2 of its H are each bonded to 1 Cu of the surface; 2 of its C are each bonded to 1 Cu of the surface.", "closest_bonds": ["adsorbate Hf (which had bonds to 4 N) to surface O (which had bonds to 3 Cu), 2.20 Å", "adsorbate N (which had bonds to 2 C and 1 Hf) to surface Cu (which had bonds to 1 O), 1.96 Å"], "energy_from_the_same_zero_eV": -3.14}], "structure": {"about": "In Å, from the slab's nearest atom, with z along the outward normal.", "cell_ang": [[11.965, 0.0, 0.0], [-5.982, 10.362, 0.0], [0.0, 0.0, 33.0]], "adsorbate": ["Hf -3.52 -0.89 3.06", "C -2.56 -4.99 3.44", "C -3.09 -3.91 2.51", "N -3.93 -2.90 3.10", "C -5.04 -3.41 3.91", "C -6.09 -4.22 3.16", "H -2.05 -4.54 4.30", "H -3.36 -5.64 3.81", "H -1.84 -5.61 2.90", "H -2.24 -3.41 2.02", "H -3.63 -4.43 1.65", "H -4.66 -4.01 4.74", "H -5.53 -2.55 4.37", "H -6.54 -3.63 2.36", "H -5.68 -5.13 2.72", "H -6.88 -4.52 3.85", "C -4.89 -1.82 6.97", "C -3.65 -1.64 6.09", "N -3.73 -0.53 5.13", "C -3.58 0.73 5.87", "C -2.14 1.07 6.25", "H -4.78 -2.71 7.60", "H -5.79 -1.95 6.36", "H -5.06 -0.97 7.63", "H -2.79 -1.50 6.75", "H -3.46 -2.57 5.56", "H -4.19 0.70 6.78", "H -3.98 1.56 5.29", "H -1.53 1.18 5.36", "H -1.69 0.30 6.88", "H -2.11 2.01 6.81", "C 0.35 -2.26 3.45", "C -0.70 -1.36 4.09", "N -1.44 -0.54 3.13", "C -0.66 0.36 2.37", "C 0.30 1.28 3.12", "H -0.09 -2.92 2.70", "H 1.15 -1.69 2.96", "H 0.82 -2.89 4.21", "H -0.23 -0.73 4.86", "H -1.42 -1.98 4.62", "H -1.31 0.98 1.74", "H 0.06 -0.26 1.66", "H 1.01 0.73 3.73", "H 0.87 1.89 2.40", "H -0.25 1.97 3.77", "C -3.81 2.29 2.96", "C -5.21 1.71 3.07", "N -5.33 0.37 2.44", "C -6.52 -0.31 3.03", "C -7.83 0.47 2.95", "H -3.75 3.24 3.49", "H -3.53 2.47 1.92", "H -3.04 1.64 3.41", "H -5.49 1.62 4.12", "H -5.91 2.42 2.61", "H -6.31 -0.52 4.10", "H -6.65 -1.28 2.52", "H -8.66 -0.18 3.23", "H -8.00 0.82 1.93", "H -7.83 1.34 3.61"], "nearest_atoms_of_the_slab": ["Cu 0.00 0.00 0.00", "Cu -5.71 0.49 0.52", "Cu -3.23 -5.35 -0.08", "O -3.11 -0.90 0.89", "O -3.23 2.55 -0.29", "O -6.45 3.84 0.80", "O -6.07 -6.39 0.75", "Cu -9.35 0.05 0.04", "Cu -1.78 -1.90 0.10", "Cu -4.95 3.22 -0.02", "Cu -6.00 -4.71 0.09", "Cu -3.15 0.70 -0.05", "Cu 1.26 3.01 0.06", "O 2.76 -1.62 0.74", "O -9.30 1.88 -0.28", "Cu -7.87 2.95 0.16", "O -5.96 -2.89 -0.27", "Cu -7.65 -2.25 0.10", "Cu 1.22 -2.30 0.07", "Cu -1.63 3.41 0.02", "O -0.42 -3.08 -0.28", "Cu -0.56 -4.88 0.07", "Cu -4.51 -1.83 0.09", "Cu -8.42 -4.56 -0.21", "O -3.28 -4.46 -1.77", "O -0.25 0.59 -1.76", "O -6.28 0.54 -1.29"]}}, "orbital_levels_from_the_vacuum_eV": {"about": "A thin slab's edges differ from a thick crystal's, and may be those of either face. An empty level within 1.2 eV of the vacuum is left out.", "r²SCAN+rVV10": {"free_adsorbate": {"highest_filled": -4.54}, "clean_slab_on_the_mesh": {"highest_filled": -5.04, "lowest_empty": -4.18}, "with_the_adsorbate_on_the_mesh": {"highest_filled": -4.06, "lowest_empty": -3.13, "shares_of_those_on_the_adsorbate": [0.01, 0.01]}}, "HSE06": {"free_adsorbate": {"highest_filled": -5.16}, "clean_slab_on_the_mesh": {"highest_filled": -5.63, "lowest_empty": -3.61}, "with_the_adsorbate_on_the_mesh": {"highest_filled": -4.85, "lowest_empty": -2.73, "shares_of_those_on_the_adsorbate": [0.03, 0.01]}}}, "runs_below": "They are those on the slab with its adsorbate, and any that ran out of memory. The references' had like inputs, and are left out with their warnings. The first steps were stopped after six on purpose, which the DFT code can call a failure.", "run_times": ["relaxations with a learned potential, and not DFT, 2 runs (157 atoms): 56 to 83 s each on one shared H100.", "search for poses with the learned potential PET-MAD-S 1.6.0 and D3, 2 runs (157 atoms): 3,062 to 4,121 s each on 16 vCPUs (AMD EPYC, Intel Xeon).", "r²SCAN+rVV10 first steps from several poses in the DFT code, 6 runs (157 atoms): 505 to 1,559 s each on 8 vCPUs (AMD EPYC, Intel Xeon).", "r²SCAN+rVV10 relaxation, 4 runs (157 atoms): 187 to 914 s each on 8 vCPUs (AMD EPYC, Intel Xeon).", "run in the DFT code that needed more memory, 6 runs: 243 to 1,144 s each on 8 vCPUs (AMD EPYC, Intel Xeon).", "r²SCAN+rVV10 single point, 4 runs (157 atoms): 186 to 391 s each on 16 vCPUs (AMD EPYC).", "rev-vdW-DF2 and RPBE single points (157 atoms): 156 s on 8 vCPUs (Intel Xeon).", "HSE06 single point (157 atoms): 865 s on 8 vCPUs (AMD EPYC).", "ωB97M-V single point (157 atoms): 3,438 s on 16 vCPUs (Intel Xeon)."]}